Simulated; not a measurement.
{"formula": "Nb2O2(Se2O5)(SeO3)2", "space_group": "Pc", "property": "pair of antisites", "of": {"defect": "O and Se on each other's sites", "ends_as": "another defect, in which an exchanged atom lies far from the site that it was given", "charge": 0}, "method": {"name": "r²SCAN supercell, relaxed in a fixed cell", "program": "dft", "known_error": "It wasn't checked against measurement; in our tests larger cells changed it by up to 0.52 eV, and may change it by more where the two atoms aren't neighbours or leave their sites."}, "notes": ["Two nearby atoms of unlike elements, from among O and Se, were exchanged in a supercell of 76 atoms that repeats every 10.1 Å, and all atoms were relaxed in the fixed cell.", "Only the neutral defect was calculated, though in a crystal with a gap a charged one may cost less.", "An element's sites are numbered in the order in which the structure lists them.", "The remaining notes are on the crystal's structure and ground state.", "The gap in r²SCAN is typically 20 to 30% too narrow, by our tests."], "caution": "Some of these results are doubtful; see the notes after them.", "structure": {"cell": {"a": 11.461, "b": 6.724, "c": 7.59, "beta": 108.95}, "sites": [["Nb", "2a", 0, 0.0043, 0], ["Nb", "2a", 0.3496, 0.4932, 0.8893], ["Se", "2a", 0.0126, 0.4442, 0.7393], ["Se", "2a", 0.336, 0.0567, 0.1524], ["Se", "2a", 0.6613, 0.4824, 0.4333], ["Se", "2a", 0.6739, 0.0709, 0.7794], ["O", "2a", 0.0034, 0.0781, 0.2282], ["O", "2a", 0.011, 0.2871, 0.5592], ["O", "2a", 0.168, 0.4784, 0.8323], ["O", "2a", 0.1828, 0.0144, 0.0538], ["O", "2a", 0.3327, 0.2156, 0.3279], ["O", "2a", 0.3552, 0.4212, 0.6647], ["O", "2a", 0.3595, 0.2133, 0.9899], ["O", "2a", 0.5305, 0.4727, 0.5034], ["O", "2a", 0.5879, 0.0995, 0.3288], ["O", "2a", 0.6775, 0.246, 0.964], ["O", "2a", 0.7669, 0.4157, 0.626], ["O", "2a", 0.8205, 0.0212, 0.3891], ["O", "2a", 0.9921, 0.287, 0.9028]], "relaxed_in": "r²SCAN", "starting_structure": "a calculated one from the Materials Project"}, "values": {"energy_to_exchange_two_nearby_atoms_eV": 3.64}, "ground_state": {"method": "r²SCAN", "program": "dft", "energy_above_hull_meV_per_atom": 0, "magnetic_order": "none"}, "notes_on_the_results": {"notes": ["Those differ slightly, which adds to the error of any difference between the runs, and can by itself fail a check.", "The cheapest pair that stays exchanged is O10–Se3 (1.84 Å), whose exchange takes 3.64 eV.", "The exchanged O ends 1.1 Å from the site that it was given, so the energy is that of what the swap turns into, and not of a plain pair of antisites. The distances that shorten by 0.4 Å or more, to under 3.6 Å, are 1 O–Se from 2.61 to 1.69 Å, 1 O–Se from 2.67 to 1.99 Å, 1 Se–Se from 3.96 to 3.47 Å, 1 O–Se from 3.95 to 2.73 Å, 1 O–O from 2.88 to 2.44 Å, 1 O–O from 3.12 to 2.63 Å and 4 more, which may include new bonds. In all, 2 O and 1 Se move by 0.6 to 1.1 Å.", "The crystal's gap in r²SCAN is 2.82 eV, and the swap leaves 2.0 empty states in it, about 2.4 eV above the valence band. Its filled levels lie up to about 0.1 eV above the valence band.", "A learned potential (PET-OMat) finds the crystal itself ready to distort, which may be its own error, so DFT started from the undistorted crystal. Other minima weren't looked for, and one may be lower. Also relaxed: O10–Se4 (1.82 Å), 0.03 eV higher; O7–Se2 (1.71 Å), 1.37 eV higher; O9–Se3 (4.26 Å), 1.43 eV higher; O12–Se4 (1.73 Å), 1.73 eV higher; O4–Se1 (3.85 Å), 2.61 eV higher; O9–Se2 (2.77 Å), 2.88 eV higher; O4–Se2 (4.33 Å), 2.90 eV higher; O12–Se3 (3.67 Å), 3.03 eV higher; O11–Se4 (2.95 Å), 3.04 eV higher; O4–Se1 (4.13 Å), 3.07 eV higher; O3–Se2 (3.82 Å), 3.08 eV higher; O11–Se3 (3.03 Å), 3.09 eV higher; and 83 more. O9–Se4 (1.63 Å), O11–Se3 (1.63 Å), O9–Se3 (2.74 Å), O4–Se2 (1.69 Å), O3–Se1 (1.71 Å), O8–Se3 (1.75 Å), O13–Se1 (1.70 Å) and O1–Se1 (3.51 Å) don't count, since on relaxing one of the two atoms goes back to its own site. But the exchange of O9–Se4 (1.63 Å) then leaves another defect, with an atom of O 1.0 Å from the nearest O site. That takes only about 3.2 eV, on the relaxation's k-points and with no further check, so the crystal may disorder more easily than its swap suggests. O9–Se3 (4.26 Å), which is much dearer, fails a check, so its own energy is unsure. Of the 21 atoms over 5.1 Å away, it moves 2 by more than the 0.5 Å that is allowed. The largest such move is O's 0.52 Å, so the supercell may be too small for it, or the crystal unstable. The relaxation kept any symmetry that the pair has, which may be all that stops its atoms from going back."]}, "run_times": {"this_property": ["The learned potential PET-OMat, relaxations of a supercell with an antisite pair, 2 runs (76 atoms): 2.4 min (10 defect positions) and 9.8 min (94 defect positions) on 16 vCPUs (AMD EPYC).", "r²SCAN relaxation in a fixed cell, 150 runs (76 atoms, 9 k-points): from 53 s (8 steps) to 20 min (spin-polarised, 25 steps) on 16 vCPUs, summing to 9.8 h.", "r²SCAN single point, 223 runs: from 13 s (38 atoms, 36 k-points) to 3.2 min (76 atoms, 9 k-points, spin-polarised) on 16 vCPUs, summing to 4.7 h.", "r²SCAN single point (38 atoms, 18 k-points): 21 s on 4 vCPUs (AMD EPYC).", "r²SCAN single point, 23 runs (76 atoms, 9 k-points, spin-polarised): 1.8 to 14 min each on 16 vCPUs, summing to 1.9 h.", "r²SCAN relaxation in a fixed cell, 4 runs (76 atoms, 9 k-points, spin-polarised): from 31 min (17 steps) to 52 min (26 steps) on 16 vCPUs (Intel Xeon), summing to 2.7 h.", "Together these used 308 vCPU-hours.", "Its runs, timed or not, include those on the perfect crystal."]}}